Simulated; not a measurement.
{"formula": "Ca2Mn(BO3)2", "space_group": "C2/m", "property": "relaxed structure and formation energy", "method": {"name": "r²SCAN+U (U = 1.7 eV on Mn)", "program": "dft", "known_error": "On oxides and halides with a U in our tests, it missed measured formation enthalpies by 0.03 eV per atom and volumes by 1% on average. Its competing phases and elements may have used one too. Put on one zero, their energies agreed within 0.13 meV per atom in nine of ten, but about one magnetic run in fifty ended in another state."}, "notes": ["A learned potential took the relaxation's first steps, and DFT finished it. No distortion of lower symmetry was looked for, except any that an order of spins or orbitals brings, so the crystal may be unstable against one.", "The hull is built from a list of measured and predicted phases of these elements, in the same method. Most of those were relaxed by a learned potential and then loosely by DFT, which in a few left the potential's cell as it was.", "The energies of the metals with a U, and of O₂, F₂ and Cl₂, each have a shift that is fitted to measured formation enthalpies.", "A label such as O1 counts that element's sites, in the structure's order.", "The formation energy is relative to fcc Ca, Mn's fitted energy, α-rhombohedral B and O₂'s fitted energy.", "Our list of phases has no other structure of this formula, so none was compared.", "Its gap is called direct or indirect in the zone of the magnetic cell, which is twice as large as the crystal's primitive cell and folds its bands.", "In our tests on oxides of divalent Mn or Ni, the gap in r²SCAN with a U was mostly too narrow, by up to 1.8 eV.", "r²SCAN+U can choose the wrong magnetic order, or give one to a crystal that really has none."], "values": {"formation_energy_eV_per_atom": -2.913, "energy_above_hull_meV_per_atom": 24, "band_gap_eV": 3.62, "gap_is_direct": false, "least_direct_gap_eV": 3.68, "density_g_per_cm3": 3.53, "volume_Å3_per_atom": 10.8, "magnetic_order": "antiferromagnetic", "kind_of_order_is_decided_in_this_method": true, "net_moment_μB_per_formula_unit": 0.0, "dimensions_of_bonding": 3, "is_polar": false, "nearest_neighbours_Å": {"B–O": 1.36, "Mn–O": 2.15, "Ca–O": 2.45}, "neighbours": {"Ca": "9 O at 2.45 to 2.76 Å", "Mn": "6 O (4 at 2.15 and 2 at 2.19 Å) [MnO₆ octahedron, angles 79 to 101°]", "B": "3 O (1 at 1.36 and 2 at 1.39 Å)", "O1": "1 B at 1.36 Å, 1 Mn at 2.19 Å (B–O–Mn 172°) and 3 Ca (1 at 2.47 and 2 at 2.76 Å)", "O2": "1 B at 1.39 Å, 1 Mn at 2.15 Å (B–O–Mn 119°) and 3 Ca (1 at 2.45, 1 at 2.46 and 1 at 2.64 Å)"}, "shortest_distances_of_other_pairs_Å": {"Ca–B": 2.83, "Ca–Mn": 3.17, "Ca–Ca": 3.19}, "lowest_mixture_of_other_formulas": [{"formula": "Ca3(BO3)2", "space_group": "R-3c", "share_of_atoms": 0.667, "formation_energy_eV_per_atom": -3.227, "structure_is_from": "the Materials Project"}, {"formula": "Mn3(BO3)2", "space_group": "Pnnm", "share_of_atoms": 0.333, "formation_energy_eV_per_atom": -2.359}], "energy_above_that_mixture_meV_per_atom": 24}, "structure": {"cell": {"a": 8.79, "b": 5.103, "c": 6.009, "beta": 118.14}, "sites": [["Ca", "4i", 0.2035, 0, 0.6822], ["Mn", "2a", 0, 0, 0], ["B", "4i", 0.4541, 0, 0.2471], ["O", "4i", 0.2789, 0, 0.1333], ["O", "8j", 0.0476, 0.2686, 0.3013]], "relaxed_in": "r²SCAN+U (U = 1.7 eV on Mn)", "before_relaxation": {"source": "a calculated one from the Open Quantum Materials Database", "space_group": "C2/m", "cell": {"a": 8.824, "b": 5.11, "c": 5.982, "beta": 118.46}, "sites": [["Ca", "4i", 0.2045, 0, 0.6832], ["Mn", "2a", 0, 0, 0], ["B", "4i", 0.4548, 0, 0.2484], ["O", "4i", 0.2789, 0, 0.1333], ["O", "8j", 0.0492, 0.2684, 0.3026]]}}, "notes_on_the_results": {"notes": ["Through its 9 O, Ca shares faces with 1 Ca and 1 Mn, edges with 4 Ca, 3 Mn and 3 B, and corners with 6 Ca and 3 B. Through its 6 O, Mn shares faces with 2 Ca, edges with 6 Ca, and corners with 6 B. Through its 3 O, B shares edges with 3 Ca, and corners with 3 Ca and 3 Mn.", "Occupations of the d shells' natural orbitals, out of 1 for each spin, with U = 1.7 eV on Mn: Mn, majority 1.00 × 3, 0.99 × 2 and minority 0.10, 0.08, 0.03 × 2, 0.02."]}, "run_times": {"relaxation_and_ground_state": ["The learned potential PET-OMat, first guess at the structure, which DFT may not use (11 atoms): 10 s on 4 vCPUs (AMD EPYC).", "r²SCAN+U single point, 9 runs (spin-polarised): from 9 s (11 atoms, 96 k-points, light settings) to 15 s (22 atoms, 42 k-points, light settings) on 4 vCPUs (AMD EPYC), summing to 1.8 min.", "r²SCAN+U single point, 5 runs (spin-polarised): from 7 s (22 atoms, 48 k-points, light settings) to 30 s (22 atoms, 180 k-points) on 16 vCPUs, summing to 76 s.", "r²SCAN+U relaxation (11 atoms, 72 k-points, spin-polarised, 6 steps): 10 s on 16 vCPUs (AMD EPYC).", "r²SCAN+U single point with band energies, 2 runs (22 atoms, 180 k-points, spin-polarised): 33 s (bands at 29 k-points) and 35 s (bands at 144 k-points) on 16 vCPUs (AMD EPYC).", "Together these used 49 vCPU-minutes."]}}